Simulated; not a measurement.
{"material": "amorphous SiO₂/largely crystalline HfO₂ with an oxide layer of 50% Dy and 50% Sm", "family": "dipole layers between amorphous silica and largely crystalline hafnia", "design": {"dopant": "Dy", "codopant": "Sm", "share": 50}, "added_cations_1e14_per_cm2": {"Dy": 3.63, "Sm": 3.63}, "method": "Learned potentials made this structure. NEP89 quenched the two films, and PET-MAD relaxed them, and then, with every mass set to 25 u, melted the middle of the stack at 5000 K, held it at 3200 K for 4.5 ps, cooled it to 1400 K in 9 ps and then to 100 K, and relaxed it. r²SCAN in our DFT code at 500 eV (PAW, Γ point, dipole correction) then relaxed it for up to 12 steps, towards 0.12 eV/Å. Atoms tagged 0 stayed where the potentials put them, and those tagged 2 moved as one body. The undoped stacks' and crystalline oxides' values were calculated beforehand in our DFT code, with the same PAW files. A threshold shift is the vacuum step of a blank, which is the same stack with a layer of HfO₂, less this stack's. The learned potential is poor for open 4f shells, so it melted Y in place of Dy, and only the DFT relaxation tells the two apart. There Dy is trivalent, with its 4f electrons held in the core, so their levels are left out of the gap. The learned potential is poor for open 4f shells, so it melted Y in place of Sm, and only the DFT relaxation tells the two apart. There Sm is trivalent, with its 4f electrons held in the core, so their levels are left out of the gap.", "check_against_measurements": "This method missed its check: for six elements, differences between mean shifts were 0.32 V off, where 0.25 was allowed and predicting no change gives 0.44. That supports a large change's direction, and not its size. The other quantities are unchecked. Measured with Dy alone, in other stacks: about −0.25 V from a 1 nm cap, of which an unknown share reached the interface (Van Elshocht et al., Journal of Vacuum Science and Technology B 27, 209, 2009). No measured shift was compared for Sm.", "limits": "There is no silicon channel, gate metal or fixed charge, and the layer was put at the interface by hand. The potentials have no explicit long-range electrostatics. PET-MAD's energies favour large dipoles more than r²SCAN's do, so it probably exaggerates differences between layers. The slab's free faces can set its gap. The melt's height is fixed by an assumed volume for each oxide, which the added thickness mostly repeats.", "note": "This is one small glass. Its step scatters from glass to glass by 0.6 to 1.2 V, depending on the layer, so only the mean of many is a prediction. A state's shares are as our DFT code divides it among the atoms, and another division would give other shares.", "caution": "Some of these results are doubtful; see the notes after them.", "zero_of_the_shifts": "The blank only adds HfO₂ to HfO₂, which should shift nothing, yet its vacuum step lies 0.26 ± 0.05 V from that of the stack with no layer, for an unknown cause. So the zero of these shifts is unsure by about that much, and those from the blank were mostly more negative than the measured ones.", "threshold_shift_of_all_cells_V": {"mean": -0.524, "standard_error": 0.077, "cells": 128, "mean_from_the_stack_with_no_layer": -0.259}, "r2SCAN": {"vacuum_step_hafnia_less_silica_eV": -2.547, "slab_gap_eV": 3.011, "highest_filled_state_shares": {"Si": 0.03, "O": 0.95, "Hf": 0.0, "Sm": 0.02, "Dy": 0.0}, "lowest_empty_state_shares": {"Si": 0.0, "O": 0.42, "Hf": 0.55, "Sm": 0.0, "Dy": 0.03}, "threshold_shift_V": 1.299, "largest_force_left_eV_per_angstrom": 0.089, "dopants": {"Dy": {"effective_coordination_number": 5.52, "oxygen_bond_angstrom": 2.284, "share_of_its_oxygens_on_Si": 0.52, "share_of_its_oxygens_on_Hf": 0.48}, "Sm": {"effective_coordination_number": 4.9, "oxygen_bond_angstrom": 2.306, "share_of_its_oxygens_on_Si": 0.59, "share_of_its_oxygens_on_Hf": 0.41}}, "Si_O_Si_bridges": 38, "oxygens_on_one_Si": 20, "O_O_bonds": 0}, "structure_from_the_learned_potentials": {"cell_angstrom": [10.5, 10.5, 29.0], "elements": "Si O O O O O O Si O Si O O Si O Si Si O O O O O O O Si O Si Si Si O Si O O Si O Si O O O Si Si O O O O O O Si Si O O O O O O Si Si O O O O O Si Si O O O O Si O Si O Si Hf O O Hf O O Hf Hf Hf O O Hf O O Hf O O O O O O Hf Hf O O Hf O O O O O O O O Hf O O Hf O O Hf Hf O O Hf O O O O O O Hf O Hf O O O Hf O O O Hf Hf Hf Hf O O O O O Hf Hf O O O Sm Sm Dy O O O O O Dy O O Dy O O Dy Sm Sm", "tags": "11101010101011101001100101010110001111101001011000011100110100110100000121111222111222112121221211121112111222122122121122212111121221212121222211111111111111111111", "positions_angstrom": [[8.504, 4.346, 11.533], [2.01, 3.492, 11.286], [0.021, 6.401, 17.344], [4.388, 4.452, 5.968], [0.526, 7.159, 11.636], [7.135, 4.186, 5.901], [4.631, 3.183, 11.399], [8.097, 5.47, 6.276], [9.902, 3.576, 11.232], [2.338, 1.19, 5.712], [6.464, 1.287, 9.706], [5.652, 2.505, 7.345], [5.933, 7.837, 9.475], [7.112, 6.716, 9.702], [9.67, 6.849, 16.046], [0.326, 8.301, 8.337], [8.274, 10.461, 11.408], [5.387, 7.601, 7.946], [7.51, 8.94, 6.879], [6.713, 9.209, 9.808], [8.194, 6.207, 16.063], [2.685, 3.723, 7.68], [7.8, 0.941, 7.47], [0.739, 3.807, 10.341], [9.202, 10.196, 5.324], [6.816, 0.064, 10.732], [0.176, 9.542, 5.655], [3.915, 7.012, 11.734], [9.549, 5.746, 5.576], [3.253, 2.427, 11.181], [9.962, 2.512, 14.168], [5.148, 8.707, 5.684], [6.307, 1.23, 8.117], [0.181, 9.492, 7.269], [1.415, 6.7, 10.358], [7.718, 3.496, 12.702], [9.602, 8.336, 9.369], [4.815, 7.712, 10.594], [7.317, 5.269, 8.976], [5.132, 10.328, 5.94], [4.791, 6.115, 12.791], [1.743, 5.409, 5.74], [5.978, 4.854, 8.182], [2.844, 6.161, 10.9], [0.517, 6.892, 7.547], [3.231, 1.842, 9.622], [9.649, 9.653, 16.826], [0.481, 6.482, 5.973], [0.49, 7.967, 5.187], [2.345, 2.781, 5.255], [3.814, 0.568, 5.395], [10.448, 6.119, 14.819], [1.623, 7.993, 9.36], [0.724, 5.335, 9.781], [2.765, 4.144, 6.11], [6.256, 7.944, 6.615], [7.628, 4.261, 10.175], [9.599, 0.522, 16.01], [8.501, 5.274, 7.852], [4.636, 10.028, 14.273], [6.557, 0.323, 5.277], [7.849, 10.387, 6.208], [6.089, 10.032, 13.427], [6.541, 4.547, 15.202], [1.267, 0.123, 5.083], [0.832, 2.743, 9.118], [5.297, 0.058, 7.566], [2.272, 2.344, 8.426], [1.971, 1.234, 7.296], [5.749, 4.013, 6.791], [7.004, 6.656, 5.996], [6.636, 5.777, 16.284], [10.005, 2.189, 23.482], [4.382, 2.788, 18.884], [7.049, 3.858, 20.214], [0.02, 5.936, 19.501], [10.065, 0.244, 19.856], [3.607, 3.938, 23.909], [2.164, 7.437, 22.387], [4.755, 5.686, 23.475], [1.866, 5.567, 16.419], [7.186, 7.69, 20.223], [4.068, 1.204, 16.534], [10.003, 5.689, 23.49], [6.005, 5.687, 21.89], [6.047, 0.436, 23.856], [0.668, 2.065, 19.809], [2.112, 3.666, 20.281], [8.855, 7.44, 23.917], [7.122, 0.53, 14.133], [8.858, 0.445, 23.917], [2.115, 0.524, 20.245], [8.856, 3.937, 23.912], [4.754, 9.184, 23.48], [1.18, 9.241, 19.557], [0.754, 9.182, 21.905], [10.058, 7.865, 19.837], [6.646, 5.815, 19.732], [1.694, 0.874, 15.019], [0.798, 3.94, 23.855], [2.29, 7.675, 20.319], [4.709, 6.25, 19.467], [5.613, 6.954, 16.241], [3.282, 9.185, 22.093], [0.478, 9.421, 17.707], [10.008, 9.155, 13.067], [3.298, 0.834, 18.27], [8.534, 2.19, 22.093], [0.798, 0.439, 23.855], [7.42, 7.439, 22.383], [6.55, 4.946, 17.735], [3.606, 7.437, 23.908], [10.006, 9.188, 23.492], [3.457, 4.66, 19.088], [8.533, 9.191, 22.106], [3.279, 5.687, 22.092], [8.352, 3.739, 18.219], [0.761, 2.188, 21.9], [3.656, 4.669, 17.1], [7.39, 0.41, 20.309], [0.753, 5.692, 21.903], [3.285, 2.186, 22.098], [6.048, 3.944, 23.855], [6.052, 1.866, 19.76], [3.607, 0.435, 23.911], [8.543, 9.355, 19.717], [8.587, 5.696, 18.985], [2.987, 1.329, 12.355], [4.875, 0.265, 19.495], [7.421, 0.44, 22.389], [1.463, 3.85, 15.67], [8.532, 5.69, 22.102], [6.046, 7.433, 23.851], [0.445, 2.145, 15.871], [7.418, 3.94, 22.383], [3.458, 1.154, 14.262], [4.754, 2.187, 23.488], [6.456, 8.467, 13.399], [6.008, 2.193, 21.905], [3.0, 9.354, 18.447], [0.797, 7.439, 23.865], [6.008, 9.183, 21.898], [2.169, 3.937, 22.382], [2.17, 0.436, 22.384], [4.482, 2.848, 14.463], [8.344, 9.408, 17.796], [9.989, 3.663, 19.43], [9.113, 0.584, 13.435], [5.169, 3.081, 16.533], [1.094, 7.83, 13.593], [8.67, 5.792, 12.238], [1.452, 1.826, 17.969], [5.716, 0.101, 11.921], [3.149, 8.062, 12.716], [9.661, 8.418, 15.742], [8.916, 4.36, 14.418], [6.981, 2.262, 18.033], [9.283, 3.52, 16.556], [4.367, 8.578, 19.952], [1.792, 5.59, 18.564], [2.552, 6.994, 15.265], [4.612, 7.727, 14.471], [8.952, 8.095, 11.376], [5.565, 4.056, 12.994]]}, "structure_after_r2SCAN": {"cell_angstrom": [10.5, 10.5, 29.0], "elements": "Si O O O O O O Si O Si O O Si O Si Si O O O O O O O Si O Si Si Si O Si O O Si O Si O O O Si Si O O O O O O Si Si O O O O O O Si Si O O O O O Si Si O O O O Si O Si O Si Hf O O Hf O O Hf Hf Hf O O Hf O O Hf O O O O O O Hf Hf O O Hf O O O O O O O O Hf O O Hf O O Hf Hf O O Hf O O O O O O Hf O Hf O O O Hf O O O Hf Hf Hf Hf O O O O O Hf Hf O O O Sm Sm Dy O O O O O Dy O O Dy O O Dy Sm Sm", "tags": "11101010101011101001100101010110001111101001011000011100110100110100000121111222111222112121221211121112111222122122121122212111121221212121222211111111111111111111", "positions_angstrom": [[8.609, 4.302, 11.518], [2.047, 3.501, 11.292], [0.34, 6.775, 17.271], [4.388, 4.452, 5.968], [0.554, 7.308, 11.728], [7.135, 4.186, 5.901], [4.688, 3.424, 11.211], [8.097, 5.47, 6.276], [9.949, 3.464, 11.179], [2.338, 1.19, 5.712], [6.417, 1.36, 9.694], [5.652, 2.505, 7.345], [5.948, 7.884, 9.451], [7.076, 6.722, 9.719], [9.986, 7.25, 15.976], [0.326, 8.301, 8.337], [8.379, 10.662, 11.195], [5.387, 7.601, 7.946], [7.51, 8.94, 6.879], [6.745, 9.248, 9.824], [8.482, 6.699, 16.01], [2.685, 3.723, 7.68], [7.8, 0.941, 7.47], [0.796, 3.825, 10.336], [9.202, 10.196, 5.324], [6.867, 0.153, 10.671], [0.176, 9.542, 5.655], [3.925, 7.21, 11.71], [9.549, 5.746, 5.576], [3.37, 2.537, 11.132], [10.321, 2.953, 14.103], [5.148, 8.707, 5.684], [6.307, 1.23, 8.117], [0.181, 9.492, 7.269], [1.394, 6.777, 10.445], [7.934, 3.429, 12.73], [9.589, 8.325, 9.352], [4.767, 7.832, 10.501], [7.314, 5.284, 8.977], [5.132, 10.328, 5.94], [4.876, 6.384, 12.756], [1.743, 5.409, 5.74], [5.978, 4.854, 8.182], [2.825, 6.272, 11.02], [0.517, 6.892, 7.547], [3.245, 1.86, 9.621], [10.033, 10.042, 16.79], [0.481, 6.482, 5.973], [0.49, 7.967, 5.187], [2.345, 2.781, 5.255], [3.814, 0.568, 5.395], [10.671, 6.498, 14.715], [1.608, 8.012, 9.382], [0.706, 5.388, 9.91], [2.765, 4.144, 6.11], [6.256, 7.944, 6.615], [7.64, 4.3, 10.219], [9.963, 0.977, 16.117], [8.501, 5.274, 7.852], [4.993, 10.191, 14.306], [6.557, 0.323, 5.277], [7.849, 10.387, 6.208], [6.424, 10.18, 13.417], [6.87, 4.983, 15.094], [1.267, 0.123, 5.083], [0.844, 2.773, 9.109], [5.297, 0.058, 7.566], [2.272, 2.344, 8.426], [1.971, 1.234, 7.296], [5.749, 4.013, 6.791], [7.004, 6.656, 5.996], [6.953, 6.195, 16.201], [10.388, 2.588, 23.429], [4.745, 3.169, 18.832], [7.403, 4.256, 20.164], [0.363, 6.325, 19.418], [10.452, 0.626, 19.802], [3.99, 4.337, 23.855], [2.547, 7.836, 22.334], [5.138, 6.085, 23.421], [2.2, 5.953, 16.391], [7.558, 8.082, 20.17], [4.445, 1.496, 16.478], [10.386, 6.088, 23.437], [6.388, 6.086, 21.836], [6.43, 0.835, 23.803], [1.056, 2.462, 19.742], [2.489, 4.059, 20.23], [9.238, 7.839, 23.864], [7.475, 0.688, 14.062], [9.241, 0.844, 23.863], [2.498, 0.922, 20.204], [9.239, 4.336, 23.859], [5.136, 9.583, 23.427], [1.57, 9.627, 19.51], [1.137, 9.581, 21.852], [10.444, 8.243, 19.809], [7.011, 6.208, 19.668], [2.051, 1.247, 15.004], [1.181, 4.339, 23.802], [2.705, 8.078, 20.281], [5.077, 6.631, 19.402], [5.877, 7.324, 16.171], [3.665, 9.584, 22.04], [0.858, 9.774, 17.676], [10.211, 9.572, 12.925], [3.678, 1.222, 18.225], [8.917, 2.589, 22.04], [1.181, 0.838, 23.802], [7.803, 7.838, 22.33], [6.926, 5.347, 17.652], [3.989, 7.836, 23.854], [10.388, 9.587, 23.439], [3.816, 5.061, 19.012], [8.916, 9.59, 22.052], [3.662, 6.086, 22.038], [8.714, 4.127, 18.149], [1.144, 2.587, 21.846], [3.998, 5.065, 17.042], [7.774, 0.808, 20.257], [1.136, 6.091, 21.85], [3.668, 2.585, 22.045], [6.43, 4.343, 23.802], [6.424, 2.259, 19.71], [3.99, 0.834, 23.858], [8.93, 9.745, 19.667], [8.942, 6.083, 18.943], [3.298, 1.489, 12.37], [5.257, 0.654, 19.45], [7.804, 0.839, 22.335], [1.8, 4.255, 15.642], [8.915, 6.089, 22.049], [6.429, 7.832, 23.798], [0.774, 2.544, 15.768], [7.801, 4.339, 22.33], [3.835, 1.363, 14.264], [5.136, 2.586, 23.434], [6.794, 8.617, 13.278], [6.39, 2.592, 21.851], [3.376, 9.746, 18.414], [1.18, 7.838, 23.812], [6.39, 9.582, 21.845], [2.552, 4.336, 22.329], [2.553, 0.835, 22.331], [4.816, 3.088, 14.356], [8.732, 9.727, 17.752], [10.358, 4.04, 19.354], [9.362, 1.124, 13.045], [5.563, 3.442, 16.453], [1.244, 8.239, 13.549], [8.756, 5.748, 12.234], [1.86, 2.239, 17.935], [5.892, 0.236, 11.954], [3.263, 8.348, 12.654], [10.083, 8.827, 15.667], [9.171, 4.742, 14.324], [7.365, 2.637, 17.998], [9.596, 3.963, 16.472], [4.761, 8.972, 19.891], [2.152, 6.011, 18.528], [2.802, 7.396, 15.236], [4.814, 7.958, 14.385], [8.943, 8.293, 11.434], [5.778, 4.31, 12.775]]}, "notes_on_the_results": {"known_limit": "Where our DFT code holds a lanthanide's 4f shell in the core, it uses pslibrary's PAW files with an added f projector. That projector was set by agreement with VASP, so a repeat in VASP isn't wholly independent. "}, "run_times": ["melt and quench of 2 cells with the learned potential PET-MAD, 64 runs (164 atoms): 3,714 to 6,602 s each on 4 vCPUs (AMD EPYC).", "r²SCAN relaxation in our DFT code, 128 runs (164 atoms): 125 to 1,239 s each on 16 vCPUs (AMD EPYC, Intel Xeon).", "HSE06 single point in our DFT code, 4 runs (164 atoms): 522 to 854 s each on 16 vCPUs (AMD EPYC, Intel Xeon)."]}